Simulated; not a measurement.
{"formula": "C36H16F10O2", "space_group": "P-1", "property": "orbital make-up of the electronic states", "method": {"name": "r²SCAN+rVV10, with Löwdin's projections of the states", "program": "our DFT code", "known_error": "In our tests on 61 crystals, our DFT code and VASP agreed within 0.05 eV on a centre and 1 point on a share nine times in ten, but another choice of orbitals often changes a share by 10 to 60% of itself, and typically moves a centre by 0.1 eV, or by 0.3 for an early metal's d and 0.7 for a metal's p."}, "notes": ["Our DFT code projects the states on free atoms' orbitals, made orthogonal by Löwdin's method, and our own script averages over energy, so counts and shares are approximate.", "A shell's centre is the mean energy of the middle 80% of its filled states, over all its element's atoms, and its marks are the means around their 10% and 90% points. Its count includes its share of the bonds, so a formally empty shell has one too.", "Energies are from the valence-band top, and states are counted down to −12 eV. A shell may have gaps between its marks, so its centre is a mean and needn't be a level. Weight in a distant band can pull a mark far out, and the centre too.", "The shares of the highest filled and the lowest empty state are means over any states that are degenerate with them. Those within 0.3 eV can differ, since a flatter band nearby can outweigh that state.", "The rest of the states lies in shells that aren't named, such as most elements' outer s, or in no orbital, as between the atoms."], "caution": "Some of these results are doubtful; see the notes after them.", "structure": {"cell": {"a": 4.834, "b": 9.388, "c": 14.427, "alpha": 99.19, "beta": 98.59, "gamma": 97.25}, "sites": [["C", "2i", 0.0236, 0.3549, 0.3646], ["C", "2i", 0.0265, 0.1791, 0.786], ["C", "2i", 0.0591, 0.7704, 0.5989], ["C", "2i", 0.1288, 0.6231, 0.7199], ["C", "2i", 0.132, 0.0186, 0.8966], ["C", "2i", 0.1101, 0.0769, 0.1465], ["C", "2i", 0.1428, 0.2296, 0.4915], ["C", "2i", 0.2152, 0.9174, 0.257], ["C", "2i", 0.2057, 0.1485, 0.8637], ["C", "2i", 0.2722, 0.4417, 0.4281], ["C", "2i", 0.2909, 0.0482, 0.2249], ["C", "2i", 0.2907, 0.8716, 0.6429], ["C", "2i", 0.3473, 0.3695, 0.5039], ["C", "2i", 0.3642, 0.7244, 0.7646], ["C", "2i", 0.4269, 0.5752, 0.4233], ["C", "2i", 0.4686, 0.2431, 0.9123], ["C", "2i", 0.4532, 0.8486, 0.7274], ["C", "2i", 0.4509, 0.6099, 0.1212], ["H", "2i", 0.0659, 0.5297, 0.7517], ["H", "2i", 0.0748, 0.2776, 0.7579], ["H", "2i", 0.1538, 0.1766, 0.119], ["H", "2i", 0.2691, 0.9919, 0.9557], ["H", "2i", 0.3458, 0.8899, 0.3173], ["H", "2i", 0.346, 0.9656, 0.6111], ["H", "2i", 0.3714, 0.6334, 0.3661], ["H", "2i", 0.4769, 0.7071, 0.8315], ["O", "2i", 0.3737, 0.782, 0.0205], ["F", "2i", -0.0097, 0.7751, 0.4308], ["F", "2i", 0.1937, 0.5444, 0.0793], ["F", "2i", 0.2774, 0.1086, 0.486], ["F", "2i", 0.3643, 0.4812, 0.9001], ["F", "2i", 0.4571, 0.626, 0.2165]], "relaxed_in": "r²SCAN+rVV10", "starting_structure": "a measured one from the Crystallography Open Database"}, "values": {"filled_shells": {"C 2p": {"electrons_per_atom": 2.6, "centre_eV": -5.27, "lower_mark_eV": -9.9, "upper_mark_eV": -1.5}, "H 1s": {"electrons_per_atom": 0.7, "centre_eV": -6.13, "lower_mark_eV": -10.0, "upper_mark_eV": -3.3}, "O 2p": {"electrons_per_atom": 4.5, "centre_eV": -4.06, "lower_mark_eV": -7.1, "upper_mark_eV": -1.3}, "F 2p": {"electrons_per_atom": 5.1, "centre_eV": -6.37, "lower_mark_eV": -10.0, "upper_mark_eV": -4.4}}, "shares_within_0.3_eV_of_the_valence_band_top_percent": {"C 2p": 96, "O 2p": 3, "the rest": 1}, "shares_within_0.3_eV_of_the_conduction_band_bottom_percent": {"C 2p": 82, "O 2p": 14, "F 2p": 2, "the rest": 3}, "shares_of_the_highest_filled_state_percent": {"C 2p": 97, "O 2p": 2, "the rest": 1}, "shares_of_the_lowest_empty_state_percent": {"C 2p": 83, "O 2p": 13, "F 2p": 1, "the rest": 3}}, "ground_state": {"method": "r²SCAN+rVV10", "program": "our DFT code", "energy_above_hull_meV_per_atom": 266, "magnetic_order": "none"}, "notes_on_the_results": {"notes": ["What a shell has below the lowest energy that is counted, as in the 2s bands of N, O and F, is left out, so its count can be short. That limit may run through a band here, so the marks and centres of H 1s may depend on it.", "The remaining notes are on the crystal's structure and ground state.", "Its volume ends 7% smaller than in the measured structure from which it began. The calculation leaves out thermal and zero-point expansion.", "In our tests on crystals of molecules, so narrow a gap in r²SCAN+rVV10 was typically 25 to 40% narrower than HSE06's, which may itself be too narrow."]}, "run_times": {"this_property": ["Our DFT code, r²SCAN+rVV10 single point with density of states (64 atoms, 54 k-points, 288-point k-mesh for the density of states): 3.1 min on 16 vCPUs (AMD EPYC)."]}}